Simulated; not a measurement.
{"material": "Pt₃Sn(111) on WO₂(100) (tugarinovite structure)", "family": "metal films on ceramics with which they would react", "design": {"metal": "Pt3Sn(111)", "substrate": "WO2(100)"}, "interface": "Pt₃Sn(111) on WO₂(100) (tugarinovite structure)", "metal_structure": "L1₂", "model": "A clean film on a clean face, at 0 K. It is strained to a common cell with at least six of its atoms to a layer, and never to a smaller one or a multiple of that, even where the two lattices match, so it usually meets the face at many different sites. The work of adhesion is the work to part them, or twice the metal's surface energy if that is less. The contact angle follows from it by the Young–Dupré equation.", "method": "r²SCAN+rVV10 with PAW at 450 eV, in the DFT code. The learned potential PET-MAD searched for the face's reconstruction and the film's placing, and DFT relaxed the lowest that it found, with the ceramic's lower half held and the film's outer layers rigid. There is no dipole correction. Each material's crystal and surface energy, and an insulator's band edges, were calculated once beforehand, and aren't among this design's timed runs.", "check_against_measurements": {"summary": "This method failed its check. On 45 pairs that would react, changes in the work of adhesion were 1.3 J/m² from those of liquid drops, mostly read at second hand, where 0.45 was allowed and predicting none gives 0.94. Under half of the large changes had the right sign. The drops' works were divided by 0.78, for temperature. A real drop lies on the products of its reaction, while this film lies on the unreacted crystal. The angle was not scored, and the height and any barrier are unchecked.", "properties": {}}, "known_limit": "There is no Hubbard U, and no spin unless the metal is a magnet, so the oxide's metal ions at the cut face may be poorly described.", "warnings": ["The film is perfectly ordered, and none of its elements is let gather at a face. Its contact angle is only formal."], "work_of_adhesion_J_per_m2": 1.96, "work_to_part_J_per_m2": 1.96, "work_to_part_before_sides_relax_J_per_m2": 2.66, "work_to_part_by_PET_MAD_J_per_m2": 1.44, "given_back_as_sides_relax_J_per_m2": {"film": 0.23, "ceramic": 0.46}, "contact_angle_degrees": 81, "metal_surface_energy_J_per_m2": 1.71, "ceramic_surface_energy_mean_of_both_faces_J_per_m2": 1.91, "first_layer_above_highest_ceramic_atom_angstrom": 2.05, "first_layer_to_nearest_ceramic_atom": {"Pt–O": {"least_angstrom": 2.14, "mean_angstrom": 2.94, "film_atoms": 6, "film_atoms_near_the_least": 2, "near_means_within_angstrom": 0.35}, "Pt–W": {"least_angstrom": 2.78, "mean_angstrom": 2.94, "film_atoms": 6, "film_atoms_near_the_least": 4, "near_means_within_angstrom": 0.35}, "Sn–O": {"least_angstrom": 2.21, "mean_angstrom": 2.21, "film_atoms": 2, "film_atoms_near_the_least": 2, "near_means_within_angstrom": 0.35}, "Sn–W": {"least_angstrom": 3.32, "mean_angstrom": 3.32, "film_atoms": 2, "film_atoms_near_the_least": 2, "near_means_within_angstrom": 0.35}}, "in_the_top_angstrom_of_a_cell_of_the_bare_face": "2 O and 2 W", "area_angstrom2": 55.5, "film_principal_strains": [-0.0018, -0.0025], "angle_as_laid_between_film_shortest_in_plane_bond_and_face_shortest_repeat_degrees": 30.0, "k_mesh": [5, 3, 1], "crystals": ["WO₂ is indexed in P21/c, with a = 5.550 Å, b = 4.898 Å, c = 5.660 Å, β = 120.7°, as DFT relaxed it. It started from the Crystallography Open Database's entry 1548686, which PET-MAD relaxed first.", "Pt₃Sn is indexed in Pm-3m, with a = 4.010 Å, as DFT relaxed it. It started from the Crystallography Open Database's entry 1523555, which PET-MAD relaxed first."], "structure_relaxed_by_PET_MAD": {"cell_angstrom": [[0.0, 5.66, 0.0], [-9.797, 0.0, 0.0], [0.0, 0.0, 28.457]], "elements": ["O", "O", "O", "O", "W", "W", "W", "W", "O", "O", "O", "O", "O", "O", "O", "O", "W", "W", "W", "W", "O", "O", "O", "O", "O", "O", "O", "O", "W", "W", "W", "W", "O", "O", "O", "O", "O", "O", "O", "O", "W", "W", "W", "W", "O", "O", "O", "O", "Pt", "Pt", "Pt", "Pt", "Pt", "Pt", "Sn", "Sn", "Pt", "Pt", "Pt", "Pt", "Pt", "Pt", "Sn", "Sn", "Pt", "Pt", "Pt", "Pt", "Pt", "Pt", "Sn", "Sn", "Pt", "Pt", "Pt", "Pt", "Pt", "Pt", "Sn", "Sn"], "positions_angstrom": [[-1.334, 4.989, 5.501], [-6.232, 4.989, 5.501], [-1.116, 2.159, 5.5], [-6.015, 2.159, 5.5], [-0.146, 0.552, 6.256], [-5.044, 0.552, 6.256], [-2.304, 3.383, 6.255], [-7.203, 3.383, 6.255], [-3.549, 1.851, 6.683], [-8.447, 1.851, 6.683], [-3.8, 4.68, 6.681], [-8.698, 4.68, 6.681], [-1.368, 3.849, 7.868], [-6.266, 3.849, 7.868], [-1.082, 1.018, 7.869], [-5.981, 1.018, 7.869], [-2.514, 2.26, 8.403], [-7.413, 2.26, 8.403], [-4.834, 5.09, 8.404], [-9.732, 5.09, 8.404], [-3.93, 3.421, 9.163], [-8.828, 3.421, 9.163], [-3.418, 0.591, 9.163], [-8.316, 0.591, 9.163], [-1.48, 2.252, 10.189], [-6.381, 2.252, 10.194], [-0.97, 5.086, 10.19], [-5.864, 5.082, 10.195], [-0.042, 3.394, 11.006], [-4.937, 3.386, 11.013], [-2.41, 0.566, 11.009], [-7.31, 0.56, 11.007], [-3.814, 1.827, 11.506], [-8.723, 1.827, 11.518], [-3.525, 4.654, 11.516], [-8.432, 4.658, 11.502], [-1.316, 0.981, 12.595], [-6.211, 0.977, 12.589], [-1.138, 3.808, 12.584], [-6.036, 3.802, 12.596], [-2.488, 5.1, 13.257], [-7.377, 5.097, 13.252], [-4.868, 2.256, 13.262], [-9.756, 2.276, 13.256], [-3.568, 3.551, 13.812], [-8.486, 3.572, 13.813], [-3.776, 0.717, 13.818], [-8.669, 0.737, 13.813], [-1.15, 7.834, 15.811], [-6.269, 5.147, 15.776], [-3.686, 6.414, 16.019], [-8.515, 3.572, 16.003], [-1.306, 5.049, 15.802], [-5.981, 8.03, 15.789], [-3.623, 3.606, 16.079], [-8.613, 6.424, 16.084], [-2.892, 5.059, 18.361], [-7.767, 7.846, 18.321], [-5.353, 3.683, 18.319], [-0.456, 6.431, 18.334], [-2.891, 7.872, 18.324], [-7.813, 4.998, 18.353], [-5.374, 6.487, 18.198], [-0.469, 3.606, 18.182], [-4.564, 7.866, 20.642], [-9.463, 5.036, 20.642], [-2.115, 3.621, 20.642], [-7.013, 6.451, 20.642], [-4.564, 5.036, 20.642], [-9.463, 7.866, 20.642], [-2.115, 6.451, 20.642], [-7.013, 3.621, 20.642], [-1.298, 7.866, 22.957], [-6.197, 5.036, 22.957], [-3.748, 6.451, 22.957], [-8.646, 3.621, 22.957], [-1.298, 5.036, 22.957], [-6.197, 7.866, 22.957], [-3.748, 3.621, 22.957], [-8.646, 6.451, 22.957]]}, "structure_relaxed_by_DFT": {"cell_angstrom": [[0.0, 5.66, 0.0], [-9.797, 0.0, 0.0], [0.0, 0.0, 28.457]], "elements": ["O", "O", "O", "O", "W", "W", "W", "W", "O", "O", "O", "O", "O", "O", "O", "O", "W", "W", "W", "W", "O", "O", "O", "O", "O", "O", "O", "O", "W", "W", "W", "W", "O", "O", "O", "O", "O", "O", "O", "O", "W", "W", "W", "W", "O", "O", "O", "O", "Pt", "Pt", "Pt", "Pt", "Pt", "Pt", "Sn", "Sn", "Pt", "Pt", "Pt", "Pt", "Pt", "Pt", "Sn", "Sn", "Pt", "Pt", "Pt", "Pt", "Pt", "Pt", "Sn", "Sn", "Pt", "Pt", "Pt", "Pt", "Pt", "Pt", "Sn", "Sn"], "positions_angstrom": [[-1.334, 4.989, 5.501], [-6.232, 4.989, 5.501], [-1.116, 2.159, 5.5], [-6.015, 2.159, 5.5], [-0.146, 0.552, 6.256], [-5.044, 0.552, 6.256], [-2.304, 3.383, 6.255], [-7.203, 3.383, 6.255], [-3.549, 1.851, 6.683], [-8.447, 1.851, 6.683], [-3.8, 4.68, 6.681], [-8.698, 4.68, 6.681], [-1.368, 3.849, 7.868], [-6.266, 3.849, 7.868], [-1.082, 1.018, 7.869], [-5.981, 1.018, 7.869], [-2.514, 2.26, 8.403], [-7.413, 2.26, 8.403], [-4.834, 5.09, 8.404], [-9.732, 5.09, 8.404], [-3.93, 3.421, 9.163], [-8.828, 3.421, 9.163], [-3.418, 0.591, 9.163], [-8.316, 0.591, 9.163], [-1.476, 2.28, 10.2], [-6.377, 2.282, 10.198], [-0.966, 5.108, 10.199], [-5.864, 5.108, 10.196], [-0.037, 3.417, 10.997], [-4.932, 3.422, 10.996], [-2.403, 0.59, 10.999], [-7.308, 0.595, 10.986], [-3.808, 1.85, 11.513], [-8.72, 1.85, 11.518], [-3.525, 4.68, 11.518], [-8.429, 4.678, 11.513], [-1.322, 1.009, 12.604], [-6.214, 1.004, 12.588], [-1.114, 3.838, 12.597], [-6.015, 3.828, 12.604], [-2.465, 5.112, 13.229], [-7.362, 5.122, 13.201], [-4.867, 2.268, 13.219], [-9.759, 2.3, 13.249], [-3.56, 3.548, 13.798], [-8.45, 3.562, 13.805], [-3.769, 0.724, 13.823], [-8.679, 0.724, 13.797], [-1.184, 7.87, 15.78], [-6.284, 5.098, 15.76], [-3.667, 6.376, 15.961], [-8.472, 3.48, 15.94], [-1.288, 5.063, 15.771], [-5.971, 7.951, 15.766], [-3.641, 3.588, 16.005], [-8.653, 6.364, 16.005], [-2.913, 5.009, 18.304], [-7.778, 7.789, 18.264], [-5.377, 3.651, 18.281], [-0.482, 6.397, 18.294], [-2.918, 7.831, 18.269], [-7.847, 4.953, 18.296], [-5.376, 6.441, 18.177], [-0.47, 3.566, 18.158], [-4.601, 7.833, 20.592], [-9.499, 5.003, 20.592], [-2.151, 3.588, 20.592], [-7.05, 6.418, 20.592], [-4.601, 5.003, 20.592], [-9.499, 7.833, 20.592], [-2.151, 6.418, 20.592], [-7.05, 3.588, 20.592], [-1.335, 7.833, 22.907], [-6.234, 5.003, 22.907], [-3.784, 6.418, 22.907], [-8.683, 3.588, 22.907], [-1.335, 5.003, 22.907], [-6.234, 7.833, 22.907], [-3.784, 3.588, 22.907], [-8.683, 6.418, 22.907]]}, "notes_on_the_results": {"warnings": ["By PET-MAD's energies of known phases, these two would react, by 0.05 eV an atom. This is their contact before any new phase has grown."]}, "run_times": ["search of a film's placings with PET-MAD (80 atoms): 47 s on 16 vCPUs (AMD EPYC).", "r²SCAN+rVV10 relaxation of a slab, 5 runs (32 to 80 atoms): 52 to 529 s each on 16 vCPUs (Intel Xeon)."]}